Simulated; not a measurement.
{"formula": "KPuV2O8", "space_group": "C2/m", "property": "electric field gradients and quadrupole couplings", "method": {"name": "r²SCAN+U (U = 1 eV on Pu and 1 eV on V)", "program": "dft", "known_error": "In our tests on 74 crystals, none a known magnet or with a U, 83 quadrupole couplings lay typically 10% from the measured ones, but small ones can be far off, and in four salts with nearly degenerate d orbitals Fe's Mössbauer splittings were mostly 1.6 to 3 times too large."}, "notes": ["The gradients are for atoms at rest. Vzz is the tensor's principal value of largest size. A coupling is the size of eQVzz/h, for the isotope's tabulated quadrupole moment Q (Stone, IAEA, INDC(NDS)-0833, 2021). A site's number counts its element's sites in the structure's order.", "Spin–orbit coupling is left out, which can move the gradients at and beside Pu. In our tests it moved some heavy elements' by next to nothing, and Bi's in Bi₂Se₃ by over half.", "The gradients are those of the magnetic state, whose order, uneven filling of the orbitals or slight distortion can give a site a gradient or an asymmetry that the structure's symmetry forbids. Where it makes a site's atoms differ, the largest is given. An NQR line leaves out the hyperfine field of that order, which would split it.", "The remaining notes are on the crystal's structure and ground state.", "r²SCAN+U can choose the wrong magnetic order, or give one to a crystal that really has none."], "caution": "Some of these results are doubtful; see the notes after them.", "values": {"sites": {"K": {"Vzz_1e21_V_per_m2": -1.53, "asymmetry": 0.58, "isotope": "39K", "quadrupole_coupling_size_MHz": 2.23, "highest_NQR_line_MHz": 1.18}, "Pu": {"Vzz_1e21_V_per_m2": null}, "V": {"Vzz_1e21_V_per_m2": -2.98, "asymmetry": 0.8, "Vzz_axis": "towards a neighbouring O", "isotope": "51V", "quadrupole_coupling_size_MHz": 3.75, "highest_NQR_line_MHz": 0.748}, "O1": {"Vzz_1e21_V_per_m2": 3.78, "asymmetry": 0.16, "isotope": "17O", "quadrupole_coupling_size_MHz": 2.34, "highest_NQR_line_MHz": 0.699}, "O2": {"Vzz_1e21_V_per_m2": 0.53, "asymmetry": 0.38, "isotope": "17O", "quadrupole_coupling_size_MHz": 0.329, "highest_NQR_line_MHz": 0.096}, "O3": {"Vzz_1e21_V_per_m2": 4.21, "asymmetry": 0.51, "isotope": "17O", "quadrupole_coupling_size_MHz": 2.61, "highest_NQR_line_MHz": 0.747}}}, "structure": {"cell": {"a": 9.085, "b": 5.864, "c": 7.861, "beta": 92.31}, "sites": [["K", "2a", 0, 0, 0], ["Pu", "2c", 0, 0, 0.5], ["V", "4i", 0.3677, 0, 0.7168], ["O", "4i", 0.2297, 0, 0.5583], ["O", "4i", 0.3013, 0, 0.9037], ["O", "8j", 0.0267, 0.251, 0.3074]], "relaxed_in": "r²SCAN+U (U = 1 eV on Pu and 1 eV on V)", "starting_structure": "a calculated one from the Alexandria database"}, "ground_state": {"method": "r²SCAN+U", "program": "dft", "energy_above_hull_meV_per_atom": 51, "magnetic_order": "ferromagnetic", "kind_of_order_is_decided_in_this_method": false}, "notes_on_the_results": {"notes": ["In 10²¹ V/m², Vzz comes out as −8.19 (asymmetry 0.69) at Pu. That isn't given as a value, since the f shell may be partly filled, and this calculation can't be relied on for which of its orbitals are filled.", "By Löwdin's projections, V's d orbitals hold 3.24 electrons, and dxy + dx²−y² − (dxz + dyz)/2 − dz² is −0.24, with z along the axis of Vzz. These counts move charge from anions to cations, so they compare only between sites with like neighbours, and to about 0.03 electron. A positive imbalance makes Vzz more positive, but uneven p orbitals, which aren't counted, often outweigh it.", "Where the asymmetry is near 1, Vzz's sign and axis say little.", "The remaining notes are on the crystal's structure and ground state.", "The ground state's moments on plutonium are the spins alone, without the orbital moments that spin–orbit coupling brings. The real moments on plutonium, and their order, may be quite different, or they may vanish.", "The magnetic order is undecided, since the lowest states are too close to rank with confidence.", "The electrons with a U may settle in several states, and this is the lowest that a search found in this cell."]}, "run_times": {"this_property": ["r²SCAN+U single point with electric field gradients (12 atoms, 196 k-points, spin-polarised): 22 s on 16 vCPUs (Intel Xeon).", "r²SCAN+U single point (12 atoms, 196 k-points, spin-polarised): 27 s on 16 vCPUs (Intel Xeon).", "Together these used 13 vCPU-minutes."]}}